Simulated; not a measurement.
{"material": "Pd(001) on MoB(110) (α-MoB structure)", "family": "metal films on borides", "design": {"metal": "Pd(001)", "substrate": "MoB(110)"}, "interface": "Pd(001) on MoB(110) (α-MoB structure)", "metal_structure": "fcc", "model": "A clean film on a clean face, at 0 K. It is strained to a common cell with at least six of its atoms to a layer, and never to a smaller one or a multiple of that, even where the two lattices match, so it usually meets the face at many different sites. The work of adhesion is the work to part them, or twice the metal's surface energy if that is less. The contact angle follows from it by the Young–Dupré equation.", "method": "r²SCAN+rVV10 with PAW at 450 eV, in the DFT code. The learned potential PET-MAD searched for the face's reconstruction and the film's placing, and DFT relaxed the lowest that it found, with the ceramic's lower half held and the film's outer layers rigid. There is no dipole correction. Each material's crystal and surface energy, and an insulator's band edges, were calculated once beforehand, and aren't among this design's timed runs.", "check_against_measurements": {"summary": "The work of adhesion was compared with published wetting, mostly read at second hand (Samsonov 1973, Passerone 2006 and 2007, and others). Nearly all is of liquid drops, whose works were divided by 0.78, the median ratio of the liquids' measured tensions to the calculated surface energies. On 18 pairs, changes were 1.21 J/m² off, against 1.36 for predicting none. All 18 were calculated to wet fully, though 13 were measured at over 90°, perhaps on oxidised faces. Each value is then twice the metal's surface energy, whatever the substrate. With one disputed pair, Cu on TiB₂, the method is no better than predicting no change. The height is unchecked. Those pairs are all on TiB₂, ZrB₂ and HfB₂, so the other borides are unchecked, as are films of Sb, Bi and compounds.", "properties": {"work of adhesion": {"bar": "missed, with an error in a change of 1.21 J/m² where at most 0.45 was allowed, and 55% of signs right where 80% were needed", "least_change_taken_as_resolved": "1.3 J/m²"}}}, "work_of_adhesion_J_per_m2": 4.11, "work_to_part_J_per_m2": 4.11, "work_to_part_before_sides_relax_J_per_m2": 4.75, "work_to_part_by_PET_MAD_J_per_m2": 3.51, "given_back_as_sides_relax_J_per_m2": {"film": 0.44, "ceramic": 0.19}, "contact_angle_degrees": 16, "metal_surface_energy_J_per_m2": 2.1, "ceramic_surface_energy_mean_of_both_faces_J_per_m2": 3.14, "first_layer_above_highest_ceramic_atom_angstrom": 1.54, "first_layer_to_nearest_ceramic_atom": {"Pd–Mo": {"least_angstrom": 2.5, "mean_angstrom": 2.68, "film_atoms": 15, "film_atoms_near_the_least": 14, "near_means_within_angstrom": 0.35}, "Pd–B": {"least_angstrom": 2.06, "mean_angstrom": 2.33, "film_atoms": 15, "film_atoms_near_the_least": 12, "near_means_within_angstrom": 0.35}}, "in_the_top_angstrom_of_a_cell_of_the_bare_face": "4 B and 2 Mo", "area_angstrom2": 111.7, "film_principal_strains": [0.0352, -0.0496], "angle_as_laid_between_film_shortest_in_plane_bond_and_face_shortest_repeat_degrees": 37.6, "k_mesh": [3, 2, 1], "crystals": ["MoB is indexed in I41/amd, with a = 3.111 Å, c = 16.931 Å, as DFT relaxed it. It started from the Crystallography Open Database's entry 9008953, which PET-MAD relaxed first."], "structure_relaxed_by_PET_MAD": {"cell_angstrom": [[-7.64, -4.259, 0.0], [3.32, -12.776, 0.0], [0.0, 0.0, 26.432]], "elements": ["Mo", "Mo", "Mo", "Mo", "Mo", "Mo", "B", "B", "B", "B", "B", "B", "Mo", "Mo", "Mo", "Mo", "Mo", "Mo", "B", "B", "B", "B", "B", "B", "Mo", "Mo", "Mo", "Mo", "Mo", "Mo", "B", "B", "B", "B", "B", "B", "Mo", "Mo", "Mo", "Mo", "Mo", "Mo", "B", "B", "B", "B", "B", "B", "Mo", "Mo", "Mo", "Mo", "Mo", "Mo", "B", "B", "B", "B", "B", "B", "Mo", "Mo", "Mo", "Mo", "Mo", "Mo", "B", "B", "B", "B", "B", "B", "Mo", "Mo", "Mo", "Mo", "Mo", "Mo", "B", "B", "B", "B", "B", "B", "Mo", "Mo", "Mo", "Mo", "Mo", "Mo", "B", "B", "B", "B", "B", "B", "Pd", "Pd", "Pd", "Pd", "Pd", "Pd", "Pd", "Pd", "Pd", "Pd", "Pd", "Pd", "Pd", "Pd", "Pd", "Pd", "Pd", "Pd", "Pd", "Pd", "Pd", "Pd", "Pd", "Pd", "Pd", "Pd", "Pd", "Pd", "Pd", "Pd", "Pd", "Pd", "Pd", "Pd", "Pd", "Pd", "Pd", "Pd", "Pd", "Pd", "Pd", "Pd", "Pd", "Pd", "Pd", "Pd", "Pd", "Pd", "Pd", "Pd", "Pd", "Pd", "Pd", "Pd", "Pd", "Pd", "Pd", "Pd", "Pd", "Pd"], "positions_angstrom": [[-3.82, -5.542, 5.65], [-1.606, -14.059, 5.65], [-2.713, -9.8, 5.65], [-1.606, -7.235, 5.649], [-2.713, -2.976, 5.649], [-0.499, -11.494, 5.649], [-1.502, -4.918, 5.5], [0.711, -13.436, 5.5], [-0.396, -9.177, 5.5], [-3.923, -7.859, 5.5], [-5.03, -3.6, 5.5], [-2.816, -12.118, 5.5], [-5.914, -7.217, 6.621], [-3.701, -15.734, 6.621], [-4.807, -11.476, 6.621], [0.487, -5.56, 6.621], [-0.62, -1.301, 6.621], [1.594, -9.819, 6.621], [0.523, -7.842, 6.202], [-0.584, -3.583, 6.202], [1.63, -12.1, 6.202], [-5.947, -4.935, 6.207], [-3.733, -13.452, 6.207], [-4.84, -9.194, 6.207], [-3.262, -7.685, 7.715], [-4.369, -3.427, 7.715], [-2.156, -11.944, 7.715], [-2.164, -5.091, 7.715], [0.049, -13.609, 7.715], [-1.057, -9.35, 7.715], [-0.888, -7.054, 7.713], [-1.995, -2.796, 7.713], [0.218, -11.313, 7.713], [-4.539, -5.722, 7.712], [-2.326, -14.239, 7.712], [-3.433, -9.981, 7.712], [-6.494, -5.098, 8.771], [-4.28, -13.615, 8.771], [-5.387, -9.356, 8.771], [1.068, -7.679, 8.771], [-0.039, -3.42, 8.771], [2.174, -11.937, 8.771], [-0.167, -5.726, 8.771], [-1.274, -1.468, 8.771], [0.94, -9.985, 8.771], [-5.26, -7.05, 8.771], [-3.046, -15.567, 8.771], [-4.153, -11.309, 8.771], [-3.839, -5.546, 9.916], [-1.633, -14.071, 9.947], [-2.732, -9.817, 9.914], [-1.587, -7.219, 9.914], [-2.686, -2.965, 9.947], [-0.48, -11.489, 9.916], [-1.444, -4.912, 9.927], [0.751, -13.449, 9.939], [-0.351, -9.18, 9.925], [-3.968, -7.857, 9.926], [-5.07, -3.588, 9.94], [-2.875, -12.125, 9.928], [-5.955, -7.224, 10.954], [-3.742, -15.737, 10.976], [-4.868, -11.482, 10.945], [0.548, -5.552, 10.946], [-0.577, -1.298, 10.976], [1.638, -9.812, 10.953], [0.372, -7.858, 10.957], [-0.714, -3.591, 10.989], [1.468, -12.126, 10.954], [-5.79, -4.912, 10.952], [-3.606, -13.446, 10.987], [-4.691, -9.178, 10.956], [-3.289, -7.699, 12.092], [-4.412, -3.426, 12.149], [-2.212, -11.957, 12.093], [-2.104, -5.084, 12.091], [0.095, -13.615, 12.145], [-1.026, -9.343, 12.09], [-0.964, -7.07, 12.231], [-2.043, -2.804, 12.356], [0.164, -11.323, 12.191], [-4.479, -5.717, 12.193], [-2.273, -14.237, 12.356], [-3.35, -9.97, 12.236], [-6.539, -5.123, 13.026], [-4.366, -13.58, 13.097], [-5.41, -9.408, 13.057], [1.094, -7.636, 13.059], [0.051, -3.462, 13.098], [2.224, -11.92, 13.025], [-0.183, -5.755, 13.132], [-1.219, -1.491, 13.263], [0.942, -9.992, 13.127], [-5.257, -7.052, 13.125], [-3.095, -15.553, 13.259], [-4.134, -11.288, 13.131], [-3.767, -5.761, 14.311], [-1.834, -3.949, 14.843], [0.106, -1.889, 15.207], [-5.651, -3.963, 15.073], [-2.922, -9.632, 14.48], [-1.395, -7.412, 14.47], [0.497, -5.55, 15.073], [-5.33, -7.785, 15.087], [-2.485, -13.094, 14.849], [-0.55, -11.286, 14.308], [1.015, -9.262, 15.088], [-4.815, -11.493, 15.071], [-3.814, -2.127, 14.667], [1.344, -13.069, 15.082], [-4.418, -15.152, 15.206], [-5.419, -5.962, 17.014], [-3.646, -4.024, 16.912], [-1.891, -2.066, 17.042], [0.005, -0.002, 17.092], [-5.027, -9.66, 17.004], [-3.226, -7.686, 16.791], [-1.507, -5.726, 16.922], [0.345, -3.746, 17.067], [-4.655, -13.293, 17.065], [-2.802, -11.313, 16.921], [-1.088, -9.346, 16.796], [0.718, -7.38, 17.005], [-2.421, -14.975, 17.042], [-0.667, -13.016, 16.913], [1.106, -11.076, 17.019], [-3.442, -5.823, 18.986], [-1.626, -3.836, 18.986], [0.19, -1.848, 18.986], [-5.634, -4.12, 18.986], [-3.066, -9.514, 18.986], [-1.25, -7.527, 18.986], [0.566, -5.539, 18.986], [-5.258, -7.811, 18.986], [-2.69, -13.205, 18.986], [-0.874, -11.218, 18.986], [0.942, -9.23, 18.986], [-4.882, -11.502, 18.986], [-3.818, -2.132, 18.986], [1.318, -12.921, 18.986], [-4.506, -15.192, 18.986], [-5.446, -5.965, 20.932], [-3.63, -3.978, 20.932], [-1.814, -1.99, 20.932], [0.002, -0.003, 20.932], [-5.07, -9.656, 20.932], [-3.254, -7.669, 20.932], [-1.438, -5.681, 20.932], [0.378, -3.694, 20.932], [-4.694, -13.347, 20.932], [-2.878, -11.36, 20.932], [-1.062, -9.372, 20.932], [0.754, -7.385, 20.932], [-2.502, -15.05, 20.932], [-0.686, -13.063, 20.932], [1.13, -11.076, 20.932]]}, "structure_relaxed_by_DFT": {"cell_angstrom": [[-7.64, -4.259, 0.0], [3.32, -12.776, 0.0], [0.0, 0.0, 26.432]], "elements": ["Mo", "Mo", "Mo", "Mo", "Mo", "Mo", "B", "B", "B", "B", "B", "B", "Mo", "Mo", "Mo", "Mo", "Mo", "Mo", "B", "B", "B", "B", "B", "B", "Mo", "Mo", "Mo", "Mo", "Mo", "Mo", "B", "B", "B", "B", "B", "B", "Mo", "Mo", "Mo", "Mo", "Mo", "Mo", "B", "B", "B", "B", "B", "B", "Mo", "Mo", "Mo", "Mo", "Mo", "Mo", "B", "B", "B", "B", "B", "B", "Mo", "Mo", "Mo", "Mo", "Mo", "Mo", "B", "B", "B", "B", "B", "B", "Mo", "Mo", "Mo", "Mo", "Mo", "Mo", "B", "B", "B", "B", "B", "B", "Mo", "Mo", "Mo", "Mo", "Mo", "Mo", "B", "B", "B", "B", "B", "B", "Pd", "Pd", "Pd", "Pd", "Pd", "Pd", "Pd", "Pd", "Pd", "Pd", "Pd", "Pd", "Pd", "Pd", "Pd", "Pd", "Pd", "Pd", "Pd", "Pd", "Pd", "Pd", "Pd", "Pd", "Pd", "Pd", "Pd", "Pd", "Pd", "Pd", "Pd", "Pd", "Pd", "Pd", "Pd", "Pd", "Pd", "Pd", "Pd", "Pd", "Pd", "Pd", "Pd", "Pd", "Pd", "Pd", "Pd", "Pd", "Pd", "Pd", "Pd", "Pd", "Pd", "Pd", "Pd", "Pd", "Pd", "Pd", "Pd", "Pd"], "positions_angstrom": [[-3.82, -5.542, 5.65], [-1.606, -14.059, 5.65], [-2.713, -9.8, 5.65], [-1.606, -7.235, 5.649], [-2.713, -2.976, 5.649], [-0.499, -11.494, 5.649], [-1.502, -4.918, 5.5], [0.711, -13.436, 5.5], [-0.396, -9.177, 5.5], [-3.923, -7.859, 5.5], [-5.03, -3.6, 5.5], [-2.816, -12.118, 5.5], [-5.914, -7.217, 6.621], [-3.701, -15.734, 6.621], [-4.807, -11.476, 6.621], [0.487, -5.56, 6.621], [-0.62, -1.301, 6.621], [1.594, -9.819, 6.621], [0.523, -7.842, 6.202], [-0.584, -3.583, 6.202], [1.63, -12.1, 6.202], [-5.947, -4.935, 6.207], [-3.733, -13.452, 6.207], [-4.84, -9.194, 6.207], [-3.262, -7.685, 7.715], [-4.369, -3.427, 7.715], [-2.156, -11.944, 7.715], [-2.164, -5.091, 7.715], [0.049, -13.609, 7.715], [-1.057, -9.35, 7.715], [-0.888, -7.054, 7.713], [-1.995, -2.796, 7.713], [0.218, -11.313, 7.713], [-4.539, -5.722, 7.712], [-2.326, -14.239, 7.712], [-3.433, -9.981, 7.712], [-6.494, -5.098, 8.771], [-4.28, -13.615, 8.771], [-5.387, -9.356, 8.771], [1.068, -7.679, 8.771], [-0.039, -3.42, 8.771], [2.174, -11.937, 8.771], [-0.167, -5.726, 8.771], [-1.274, -1.468, 8.771], [0.94, -9.985, 8.771], [-5.26, -7.05, 8.771], [-3.046, -15.567, 8.771], [-4.153, -11.309, 8.771], [-3.839, -5.546, 9.903], [-1.633, -14.067, 9.928], [-2.73, -9.816, 9.902], [-1.59, -7.219, 9.903], [-2.687, -2.969, 9.929], [-0.481, -11.49, 9.901], [-1.439, -4.906, 9.906], [0.761, -13.448, 9.921], [-0.345, -9.173, 9.907], [-3.975, -7.861, 9.908], [-5.081, -3.588, 9.92], [-2.88, -12.129, 9.905], [-5.956, -7.228, 10.939], [-3.753, -15.735, 10.971], [-4.86, -11.483, 10.941], [0.541, -5.553, 10.942], [-0.568, -1.301, 10.972], [1.636, -9.807, 10.94], [0.374, -7.848, 10.947], [-0.713, -3.587, 10.974], [1.479, -12.122, 10.941], [-5.801, -4.914, 10.939], [-3.605, -13.448, 10.974], [-4.693, -9.187, 10.947], [-3.308, -7.678, 12.058], [-4.433, -3.402, 12.101], [-2.223, -11.944, 12.053], [-2.097, -5.091, 12.054], [0.111, -13.634, 12.102], [-1.012, -9.358, 12.057], [-0.955, -7.076, 12.211], [-2.056, -2.819, 12.365], [0.2, -11.327, 12.142], [-4.513, -5.708, 12.156], [-2.266, -14.217, 12.36], [-3.367, -9.959, 12.207], [-6.536, -5.105, 13.037], [-4.362, -13.572, 13.088], [-5.4, -9.402, 13.058], [1.08, -7.635, 13.059], [0.042, -3.463, 13.089], [2.218, -11.931, 13.038], [-0.226, -5.752, 13.147], [-1.259, -1.507, 13.289], [0.93, -9.97, 13.12], [-5.249, -7.066, 13.121], [-3.06, -15.528, 13.288], [-4.093, -11.283, 13.146], [-3.793, -5.733, 14.241], [-1.838, -3.948, 14.84], [0.118, -1.873, 15.187], [-5.656, -3.945, 15.071], [-2.922, -9.639, 14.417], [-1.39, -7.41, 14.423], [0.502, -5.537, 15.062], [-5.341, -7.769, 15.086], [-2.47, -13.096, 14.833], [-0.513, -11.31, 14.222], [1.026, -9.272, 15.086], [-4.818, -11.504, 15.062], [-3.808, -2.13, 14.618], [1.352, -13.086, 15.079], [-4.428, -15.164, 15.186], [-5.399, -5.957, 17.002], [-3.646, -4.006, 16.877], [-1.88, -2.069, 17.021], [0.006, -0.002, 17.069], [-5.01, -9.663, 16.978], [-3.211, -7.69, 16.74], [-1.523, -5.725, 16.895], [0.346, -3.744, 17.034], [-4.66, -13.296, 17.034], [-2.792, -11.318, 16.892], [-1.104, -9.353, 16.74], [0.696, -7.378, 16.978], [-2.432, -14.97, 17.02], [-0.667, -13.032, 16.876], [1.087, -11.081, 17.003], [-3.441, -5.823, 18.941], [-1.625, -3.835, 18.941], [0.191, -1.848, 18.941], [-5.633, -4.119, 18.941], [-3.065, -9.514, 18.941], [-1.249, -7.526, 18.941], [0.567, -5.539, 18.941], [-5.257, -7.81, 18.941], [-2.689, -13.205, 18.941], [-0.873, -11.217, 18.941], [0.943, -9.23, 18.941], [-4.881, -11.501, 18.941], [-3.817, -2.132, 18.941], [1.319, -12.921, 18.941], [-4.505, -15.192, 18.941], [-5.445, -5.965, 20.887], [-3.629, -3.977, 20.887], [-1.813, -1.99, 20.887], [0.003, -0.003, 20.887], [-5.069, -9.656, 20.887], [-3.253, -7.668, 20.887], [-1.437, -5.681, 20.887], [0.379, -3.694, 20.887], [-4.693, -13.346, 20.887], [-2.877, -11.359, 20.887], [-1.061, -9.372, 20.887], [0.755, -7.384, 20.887], [-2.501, -15.05, 20.887], [-0.685, -13.063, 20.887], [1.131, -11.075, 20.887]]}, "run_times": ["search of a film's placings with PET-MAD (156 atoms): 153 s on 16 vCPUs (AMD EPYC).", "r²SCAN+rVV10 relaxation of a slab, 5 runs (60 to 156 atoms): 46 to 1,071 s each on 16 vCPUs (AMD EPYC, Intel Xeon)."]}